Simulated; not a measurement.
{"formula": "CaBiO3", "space_group": "Pnma", "property": "electric field gradients and quadrupole couplings", "method": {"name": "r²SCAN", "program": "dft", "known_error": "In our tests on 74 crystals, 83 quadrupole couplings of various elements lay typically 10% from the measured ones, and within 25% four times in five, though small ones can be far off."}, "notes": ["The gradients are for atoms at rest. Vzz is the tensor's principal value of largest size. A coupling is the size of eQVzz/h, for the isotope's tabulated quadrupole moment Q (Stone, IAEA, INDC(NDS)-0833, 2021, and for Bi arXiv:2503.19488). A site's number counts its element's sites in the structure's order. The gradients are calculated with harder PAW data than usual, which can change the gradients at elements other than Bi by about a tenth.", "Spin–orbit coupling is left out, which can move the gradients at and beside Bi. In our tests it moved some heavy elements' by next to nothing, and Bi's in Bi₂Se₃ by over half."], "caution": "Some of these results are doubtful; see the notes after them.", "structure": {"cell": {"a": 5.975, "b": 8.622, "c": 5.752}, "sites": [["Ca", "4a", 0, 0, 0], ["Bi", "4c", 0.0279, 0.25, 0.4923], ["O", "4c", 0.3896, 0.25, 0.6687], ["O", "8d", 0.1698, 0.5824, 0.6645]], "relaxed_in": "r²SCAN", "starting_structure": "a calculated one from the Materials Project"}, "values": {"sites": {"Ca": {"Vzz_1e21_V_per_m2": 3.44, "asymmetry": 0.48, "isotope": "43Ca", "quadrupole_coupling_size_MHz": 3.39, "highest_NQR_line_MHz": 0.71}, "Bi": {"Vzz_1e21_V_per_m2": -26.4, "asymmetry": 0.84, "Vzz_axis": "at 44° to its shortest bond (to O)", "isotope": "209Bi", "quadrupole_coupling_size_MHz": 269, "highest_NQR_line_MHz": 42.2}, "O1": {"Vzz_1e21_V_per_m2": 14.8, "asymmetry": 0.04, "isotope": "17O", "quadrupole_coupling_size_MHz": 9.13, "highest_NQR_line_MHz": 2.74}, "O2": {"Vzz_1e21_V_per_m2": 10.2, "asymmetry": 0.27, "isotope": "17O", "quadrupole_coupling_size_MHz": 6.34, "highest_NQR_line_MHz": 1.87}}}, "ground_state": {"method": "r²SCAN", "program": "dft", "energy_above_hull_meV_per_atom": 132, "magnetic_order": "none"}, "notes_on_the_results": {"notes": ["By Löwdin's projections, Bi's p orbital along the axis of Vzz holds 0.59 electrons, and the two across it 0.56 each on average. These counts move charge from anions to cations, so they compare only between sites with like neighbours, and to about 0.03 electron. In our tests an imbalance of under 0.2 electron followed the gradient poorly.", "At Ca, O1 and O2, a coarser mesh of k-points may change the gradient by up to a quarter, or by 0.04 × 10²¹ V/m² where it is small.", "Where the asymmetry is near 1, Vzz's sign and axis say little.", "The remaining notes are on the crystal's structure and ground state.", "The crystal lies 132 meV per atom above another structure of this formula, one from OQMD in space group R3.", "The ground state's bands, in r²SCAN, touch or overlap only slightly, and that functional can close a real gap."]}, "run_times": {"this_property": ["r²SCAN single point with electric field gradients, 2 runs (20 atoms, 800 eV cutoff): 52 s (288 k-points) and 69 s (640 k-points) on 16 vCPUs (Intel Xeon).", "r²SCAN single point (20 atoms, 288 k-points): 21 s on 16 vCPUs (Intel Xeon).", "Together these used 38 vCPU-minutes."]}}